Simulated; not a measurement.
{"series": "Responses to fields and strains: Zn0.67Mg0.33O with 6 X on cation sites and 3 cation vacancies, in a cell of 48 formula units, stress-free", "what_changes": "the element X", "about": "These values are gathered from the members' own records, and the series may have further members that aren't given here. A pair of members is compared in the methods that have both. The methods disagree on it if two put it in opposite orders, each by more than any stated margin, and it's otherwise too close to tell if one is within that margin. Signs are counted likewise. A percentage is null where the mean size is within the margin. Agreement between methods doesn't show that they're right.", "quantities": [{"quantity": "the wurtzite phase's static permittivity along c", "methods_and_checks": ["DFT, for one domain at 0 K, from structures that the learned potential PET-MAD proposed. Each functional has its own relaxations. Against measurements, the static permittivity of stress-free cells in r²SCAN+rVV10 had errors of +12 to +18% (2 values) in ZnO and its alloys."], "members": [{"member": "Al", "r²SCAN+rVV10": 8.67, "r²SCAN": 8.7, "PBEsol": 9.3, "LDA": 8.9, "HSE06": 8.51}, {"member": "Ga", "r²SCAN+rVV10": 9.97, "r²SCAN": 9.84, "PBEsol": 10.72, "LDA": 10.29, "HSE06": 9.4}, {"member": "In", "note": "No value in r²SCAN+rVV10. It had 1 of its 24 columns turn over."}, {"member": "Sc", "r²SCAN+rVV10": 13.19, "r²SCAN": 11.2, "PBEsol": 12.03, "LDA": 12.64, "HSE06": 10.98}, {"member": "Y", "r²SCAN+rVV10": 11.5, "r²SCAN": 11.61, "PBEsol": 12.26, "LDA": 11.53, "HSE06": 11.64}, {"member": "La", "r²SCAN+rVV10": 12.91, "r²SCAN": 12.54, "PBEsol": 12.91, "LDA": 12.87, "HSE06": 11.88}], "agreement": {"margin": 0.05, "all methods": {"on_each_member's_sign": {"agree": 5, "disagree": 0}, "on_each_pair's_order": {"agree": 8, "disagree": 2}}, "r²SCAN against r²SCAN+rVV10": {"on_each_member's_sign": {"agree": 5, "disagree": 0}, "on_each_pair's_order": {"agree": 8, "disagree": 2}, "mean_difference": -0.47, "mean_absolute_difference_as_percent_of_the_mean_size": 4.7, "mean_absolute_difference_in_changes_between_members_as_percent_of_their_mean_size": 38.4}, "PBEsol against r²SCAN+rVV10": {"on_each_member's_sign": {"agree": 5, "disagree": 0}, "on_each_pair's_order": {"agree": 8, "disagree": 2}, "mean_difference": 0.196, "mean_absolute_difference_as_percent_of_the_mean_size": 5.9, "mean_absolute_difference_in_changes_between_members_as_percent_of_their_mean_size": 38.3}, "LDA against r²SCAN+rVV10": {"on_each_member's_sign": {"agree": 5, "disagree": 0}, "on_each_pair's_order": {"agree": 9, "disagree": 1}, "mean_difference": -0.002, "mean_absolute_difference_as_percent_of_the_mean_size": 2.1, "mean_absolute_difference_in_changes_between_members_as_percent_of_their_mean_size": 16.8}, "HSE06 against r²SCAN+rVV10": {"on_each_member's_sign": {"agree": 5, "disagree": 0}, "on_each_pair's_order": {"agree": 8, "disagree": 2}, "mean_difference": -0.766, "mean_absolute_difference_as_percent_of_the_mean_size": 7.3, "mean_absolute_difference_in_changes_between_members_as_percent_of_their_mean_size": 46.5}}}, {"quantity": "the wurtzite phase's e33, in C/m²", "methods_and_checks": ["DFT, for one domain at 0 K, from structures that the learned potential PET-MAD proposed. Each functional has its own relaxations. Against measurements, the constants e of stress-free cells in r²SCAN+rVV10 had errors of +9 to +43% (3 values) in ZnO and its alloys."], "members": [{"member": "Al", "r²SCAN+rVV10": 1.64, "r²SCAN": 1.55, "PBEsol": 1.56, "LDA": 1.65, "HSE06": 1.47}, {"member": "Ga", "r²SCAN+rVV10": 1.82, "r²SCAN": 1.66, "PBEsol": 1.68, "LDA": 1.81, "HSE06": 1.52}, {"member": "In", "note": "No value in r²SCAN+rVV10. It had 1 of its 24 columns turn over."}, {"member": "Sc", "r²SCAN+rVV10": 2.83, "r²SCAN": 2.12, "PBEsol": 2.18, "LDA": 2.78, "HSE06": 1.99}, {"member": "Y", "r²SCAN+rVV10": 1.58, "r²SCAN": 1.58, "PBEsol": 1.58, "LDA": 1.58, "HSE06": 1.66}, {"member": "La", "r²SCAN+rVV10": 1.46, "r²SCAN": 1.36, "PBEsol": 1.35, "LDA": 1.54, "HSE06": 1.18}], "agreement": {"margin": 0.015, "all methods": {"on_each_member's_sign": {"agree": 5, "disagree": 0}, "on_each_pair's_order": {"agree": 8, "disagree": 2}}, "r²SCAN against r²SCAN+rVV10": {"on_each_member's_sign": {"agree": 5, "disagree": 0}, "on_each_pair's_order": {"agree": 9, "disagree": 1}, "mean_difference": -0.212, "mean_absolute_difference_as_percent_of_the_mean_size": 11.4, "mean_absolute_difference_in_changes_between_members_as_percent_of_their_mean_size": 50.0}, "PBEsol against r²SCAN+rVV10": {"on_each_member's_sign": {"agree": 5, "disagree": 0}, "on_each_pair's_order": {"agree": 9, "disagree": 1}, "mean_difference": -0.196, "mean_absolute_difference_as_percent_of_the_mean_size": 10.5, "mean_absolute_difference_in_changes_between_members_as_percent_of_their_mean_size": 45.6}, "LDA against r²SCAN+rVV10": {"on_each_member's_sign": {"agree": 5, "disagree": 0}, "on_each_pair's_order": {"agree": 10, "disagree": 0}, "mean_difference": 0.006, "mean_absolute_difference_as_percent_of_the_mean_size": 1.6, "mean_absolute_difference_in_changes_between_members_as_percent_of_their_mean_size": 9.4}, "HSE06 against r²SCAN+rVV10": {"on_each_member's_sign": {"agree": 5, "disagree": 0}, "on_each_pair's_order": {"agree": 8, "disagree": 2}, "mean_difference": -0.302, "mean_absolute_difference_as_percent_of_the_mean_size": 17.9, "mean_absolute_difference_in_changes_between_members_as_percent_of_their_mean_size": 66.1}}}, {"quantity": "the wurtzite phase's d33 with its plane clamped, in pm/V", "methods_and_checks": ["DFT, for one domain at 0 K, from structures that the learned potential PET-MAD proposed. Each functional has its own relaxations. Against measurements, the constants d of stress-free cells in r²SCAN+rVV10 had errors of +71 to +122% (2 values) in ZnO and its alloys."], "members": [{"member": "Al", "r²SCAN+rVV10": 10.63, "r²SCAN": 9.82, "PBEsol": 10.41, "LDA": 10.47, "HSE06": 9.1}, {"member": "Ga", "r²SCAN+rVV10": 13.45, "r²SCAN": 11.61, "PBEsol": 12.4, "LDA": 12.83, "HSE06": 10.18}, {"member": "In", "note": "No value in r²SCAN+rVV10. It had 1 of its 24 columns turn over."}, {"member": "Sc", "note": "Its own record lists a doubt. The wurtzite phase's softest strain has a modulus of 5 GPa in r²SCAN+rVV10, 29 GPa in r²SCAN, 27 GPa in PBEsol, 6 GPa in LDA and 33 GPa in HSE06, so the constants d that involve it are uncertain.", "r²SCAN+rVV10": 43.5, "r²SCAN": 22.0, "PBEsol": 24.56, "LDA": 42.26, "HSE06": 18.78}, {"member": "Y", "note": "Its own record lists a doubt. The wurtzite phase's softest strain has a modulus of 16 GPa in r²SCAN+rVV10, 25 GPa in r²SCAN, 25 GPa in PBEsol, 21 GPa in LDA and 30 GPa in HSE06, so the constants d that involve it are uncertain.", "r²SCAN+rVV10": 11.05, "r²SCAN": 11.07, "PBEsol": 11.55, "LDA": 10.59, "HSE06": 12.07}, {"member": "La", "r²SCAN+rVV10": 9.44, "r²SCAN": 8.76, "PBEsol": 9.2, "LDA": 9.78, "HSE06": 7.59}], "agreement": {"margin": 0.05, "all methods": {"on_each_member's_sign": {"agree": 5, "disagree": 0}, "on_each_pair's_order": {"agree": 9, "disagree": 1}}, "r²SCAN against r²SCAN+rVV10": {"on_each_member's_sign": {"agree": 5, "disagree": 0}, "on_each_pair's_order": {"agree": 10, "disagree": 0}, "mean_difference": -4.96, "mean_absolute_difference_as_percent_of_the_mean_size": 28.2, "mean_absolute_difference_in_changes_between_members_as_percent_of_their_mean_size": 62.3}, "PBEsol against r²SCAN+rVV10": {"on_each_member's_sign": {"agree": 5, "disagree": 0}, "on_each_pair's_order": {"agree": 10, "disagree": 0}, "mean_difference": -3.99, "mean_absolute_difference_as_percent_of_the_mean_size": 23.8, "mean_absolute_difference_in_changes_between_members_as_percent_of_their_mean_size": 56.0}, "LDA against r²SCAN+rVV10": {"on_each_member's_sign": {"agree": 5, "disagree": 0}, "on_each_pair's_order": {"agree": 10, "disagree": 0}, "mean_difference": -0.428, "mean_absolute_difference_as_percent_of_the_mean_size": 3.2, "mean_absolute_difference_in_changes_between_members_as_percent_of_their_mean_size": 5.1}, "HSE06 against r²SCAN+rVV10": {"on_each_member's_sign": {"agree": 5, "disagree": 0}, "on_each_pair's_order": {"agree": 9, "disagree": 1}, "mean_difference": -6.07, "mean_absolute_difference_as_percent_of_the_mean_size": 36.8, "mean_absolute_difference_in_changes_between_members_as_percent_of_their_mean_size": 75.0}}}, {"quantity": "the wurtzite phase's thickness coupling kt², in %", "methods_and_checks": ["DFT, for one domain at 0 K, from structures that the learned potential PET-MAD proposed. Each functional has its own relaxations. This quantity wasn't checked against measurements in ZnO."], "members": [{"member": "Al", "r²SCAN+rVV10": 18.5, "r²SCAN": 16.6, "PBEsol": 16.5, "LDA": 18.0, "HSE06": 15.1}, {"member": "Ga", "r²SCAN+rVV10": 21.7, "r²SCAN": 18.1, "PBEsol": 18.0, "LDA": 20.3, "HSE06": 15.7}, {"member": "In", "note": "No value in r²SCAN+rVV10. It had 1 of its 24 columns turn over."}, {"member": "Sc", "r²SCAN+rVV10": 51.3, "r²SCAN": 32.0, "PBEsol": 33.4, "LDA": 51.2, "HSE06": 27.8}, {"member": "Y", "r²SCAN+rVV10": 14.6, "r²SCAN": 14.5, "PBEsol": 14.4, "LDA": 14.1, "HSE06": 16.3}, {"member": "La", "r²SCAN+rVV10": 10.8, "r²SCAN": 9.7, "PBEsol": 9.8, "LDA": 11.7, "HSE06": 7.8}], "agreement": {"margin": 0.15, "all methods": {"on_each_member's_sign": {"agree": 5, "disagree": 0}, "on_each_pair's_order": {"agree": 8, "disagree": 2}}, "r²SCAN against r²SCAN+rVV10": {"on_each_member's_sign": {"agree": 5, "disagree": 0}, "on_each_pair's_order": {"agree": 10, "disagree": 0}, "mean_difference": -5.2, "mean_absolute_difference_as_percent_of_the_mean_size": 22.2, "mean_absolute_difference_in_changes_between_members_as_percent_of_their_mean_size": 46.4}, "PBEsol against r²SCAN+rVV10": {"on_each_member's_sign": {"agree": 5, "disagree": 0}, "on_each_pair's_order": {"agree": 10, "disagree": 0}, "mean_difference": -4.96, "mean_absolute_difference_as_percent_of_the_mean_size": 21.2, "mean_absolute_difference_in_changes_between_members_as_percent_of_their_mean_size": 43.2}, "LDA against r²SCAN+rVV10": {"on_each_member's_sign": {"agree": 5, "disagree": 0}, "on_each_pair's_order": {"agree": 10, "disagree": 0}, "mean_difference": -0.32, "mean_absolute_difference_as_percent_of_the_mean_size": 2.9, "mean_absolute_difference_in_changes_between_members_as_percent_of_their_mean_size": 5.7}, "HSE06 against r²SCAN+rVV10": {"on_each_member's_sign": {"agree": 5, "disagree": 0}, "on_each_pair's_order": {"agree": 8, "disagree": 2}, "mean_difference": -6.84, "mean_absolute_difference_as_percent_of_the_mean_size": 32.2, "mean_absolute_difference_in_changes_between_members_as_percent_of_their_mean_size": 60.6}}}, {"quantity": "the wurtzite phase's C33, in GPa", "methods_and_checks": ["DFT, for one domain at 0 K, from structures that the learned potential PET-MAD proposed. Each functional has its own relaxations. Against measurements, the stiffness of stress-free cells in r²SCAN+rVV10 had errors of −19 to +14% (5 values) in ZnO and its alloys."], "members": [{"member": "Al", "r²SCAN+rVV10": 155.0, "r²SCAN": 158.0, "PBEsol": 150.0, "LDA": 158.0, "HSE06": 161.0}, {"member": "Ga", "r²SCAN+rVV10": 135.0, "r²SCAN": 143.0, "PBEsol": 135.0, "LDA": 141.0, "HSE06": 150.0}, {"member": "In", "note": "No value in r²SCAN+rVV10. It had 1 of its 24 columns turn over."}, {"member": "Sc", "r²SCAN+rVV10": 65.0, "r²SCAN": 96.0, "PBEsol": 89.0, "LDA": 66.0, "HSE06": 106.0}, {"member": "Y", "r²SCAN+rVV10": 143.0, "r²SCAN": 143.0, "PBEsol": 137.0, "LDA": 149.0, "HSE06": 138.0}, {"member": "La", "r²SCAN+rVV10": 155.0, "r²SCAN": 155.0, "PBEsol": 147.0, "LDA": 158.0, "HSE06": 156.0}], "agreement": {"margin": 1.5, "all methods": {"on_each_member's_sign": {"agree": 5, "disagree": 0}, "on_each_pair's_order": {"agree": 8, "disagree": 1, "too_close_to_tell": 1}}, "r²SCAN against r²SCAN+rVV10": {"on_each_member's_sign": {"agree": 5, "disagree": 0}, "on_each_pair's_order": {"agree": 8, "disagree": 0, "too_close_to_tell": 2}, "mean_difference": 8.4, "mean_absolute_difference_as_percent_of_the_mean_size": 6.4, "mean_absolute_difference_in_changes_between_members_as_percent_of_their_mean_size": 35.0}, "PBEsol against r²SCAN+rVV10": {"on_each_member's_sign": {"agree": 5, "disagree": 0}, "on_each_pair's_order": {"agree": 9, "disagree": 0, "too_close_to_tell": 1}, "mean_difference": 1.0, "mean_absolute_difference_as_percent_of_the_mean_size": 6.6, "mean_absolute_difference_in_changes_between_members_as_percent_of_their_mean_size": 35.0}, "LDA against r²SCAN+rVV10": {"on_each_member's_sign": {"agree": 5, "disagree": 0}, "on_each_pair's_order": {"agree": 9, "disagree": 0, "too_close_to_tell": 1}, "mean_difference": 3.8, "mean_absolute_difference_as_percent_of_the_mean_size": 2.9, "mean_absolute_difference_in_changes_between_members_as_percent_of_their_mean_size": 6.5}, "HSE06 against r²SCAN+rVV10": {"on_each_member's_sign": {"agree": 5, "disagree": 0}, "on_each_pair's_order": {"agree": 8, "disagree": 1, "too_close_to_tell": 1}, "mean_difference": 11.6, "mean_absolute_difference_as_percent_of_the_mean_size": 10.4, "mean_absolute_difference_in_changes_between_members_as_percent_of_their_mean_size": 53.0}}}]}